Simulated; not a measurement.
{"title": "SiH₄(g) + Cl* → H* + SiH₃Cl(g), at a surface Sn atom next to Ge on Cl-covered Ge(001)-2×1", "sort": "exchange with a surface group", "process": "epitaxy on Ge from the vapour, or its doping, pretreatment or contamination", "equation": "SiH₄(g) + Cl* → H* + SiH₃Cl(g)", "surface": "Cl-covered Ge(001)-2×1: rows of dimers, eight to a cell. Each dangling bond bears Cl. The site is the two atoms of one dimer (Sn and Ge), which each bear Cl. The step takes place at the first of those two atoms. In the equation, * marks a group on the surface.", "molecules": ["silane"], "series": [{"series": "exchange with a surface group, as the site's atoms change (reaction: SiH₄(g) + Cl* → H* + SiH₃Cl(g); crystal: Ge; face: (001)-2×1; cover of the other sites: Cl)", "what_changes": "the site's atoms", "here": "at a surface Sn atom next to Ge"}, {"series": "exchange with a surface group, as the reaction changes (crystal: Ge; face: (001)-2×1; cover of the other sites: Cl; at a surface Sn atom next to Ge)", "what_changes": "the reaction", "here": "SiH₄(g) + Cl* → H* + SiH₃Cl(g)"}], "method": {"slab": "The slab has 7 atomic layers, and was built at the bulk's r²SCAN+rVV10 lattice constants. Its lowest two layers are held, as is the underside's ending of H. The top's reconstruction and cover were chosen, and weren't tested against others. For this record DFT relaxed all but the 64 held atoms of the slab's 160 (SnGe₁₁₁H₃₂Cl₁₆), in a periodic cell of 16.00 by 16.00 Å at 90° (2.56 nm²) that is 27.5 Å high.", "dft": "Plane-wave PAW DFT in our DFT code, with a cutoff of 510 eV (around which the plane waves fade out), the single k-point (0.25, 0.25), Gaussian smearing of 0.02 eV and a dipole correction. Each gas is one molecule in a box, at the same cutoff. Structures were converged on r²SCAN+rVV10's own forces, to 0.03 eV/Å unless a doubt says otherwise, by our optimiser, in which a learned potential only chooses the next point. Each energy is then a single point with a search for lower electronic states, magnetic ones included. The values in HSE06-D3(BJ), rev-vdW-DF2, RPBE and ωB97M-V are such single points on r²SCAN+rVV10's structures, and not those methods' own minima or saddles. RPBE has no dispersion term, so can put a state that dispersion binds, as it does a large adsorbed molecule, far too high.", "search": "Paths were searched with the potential PET-MAD (PET-MAD-S 1.6, learned from r²SCAN without spin), with D3(BJ) added. From 1 choice of reacting atoms it relaxed 141 poses with the bonds half made, tried to climb from 19 of them to saddles, and drove the bonds from 10 other starts, and found 13 paths, repeats included. One of the lowest paths was then tried in DFT. Each saddle has a negative curvature in DFT, and was followed down on both sides. A lower path, or another reaction altogether, may exist. Any barrier between the gas and the path's start wasn't searched for in DFT.", "clusters": "A value “on a cluster” is the slab's in ωB97M-V, plus the named method's less ωB97M-V's on H13ClGe3SiSn, which is cut from each structure around the reacting atoms, with H on its 9 cut bonds. A gas is its own cluster. Those runs are our DFT code's, all-electron and scalar-relativistic, with the functionals in x2c-TZVPPall with added diffuse functions, and with no counterpoise correction. CCSD(T) is on restricted Hartree–Fock orbitals, with a frozen core and frozen natural orbitals, in x2c-TZVPPall, and MP2 adds the step to x2c-QZVPPall with diffuse functions, without extrapolating. Whatever the cluster leaves out, such as most of a molecule's binding by dispersion, stays the hybrid's. As a test of the cut, the change from r²SCAN+rVV10 to ωB97M-V in the barrier differs by 0.03 eV between cluster and slab, or 2% of that value.", "zero_point_terms": "They are harmonic, from the vibrations of 10 atoms at and around the reacting bonds, with all the others held. Each is for r²SCAN+rVV10's own states, and needn't suit a method whose value is between others.", "warnings": "The optimiser's points go through the program's interface for dynamics, which can warn of a trajectory's energy whenever the search jumps to an unrelated structure. A real change of electronic state at a given structure shows against its single point, and is then listed as a doubt."}, "known_errors": ["This sort of step hasn't been checked against measurements. Where 17 of our saddles' energies from the gas were set against experiments, mostly for small molecules on silicon and metals, r²SCAN+rVV10 was off by 0.38 eV on average (70% of their mean size), and too low in 16. On the same structures the error was 0.30 eV (55%) in rev-vdW-DF2, 0.28 eV (51%) in RPBE.", "In 94 random steps of this kind, a second search with two to four times the tries found a path more than 0.1 eV lower, or one with no barrier, in 6, where barriers averaged 1.0 eV. Six slower ones hadn't ended, and neither search can find a mechanism that wasn't among its routes.", "On our structures, mostly of non-metals, VASP's single points repeated 133 of r²SCAN+rVV10's barriers to 0.008 eV on average (1% of their mean size), and 159 reaction energies to 0.012 eV (1%). A finer k-mesh moved such values by under 0.01 eV on average (under 1%), and by 0.17 eV at most.", "Energies are electronic ones, extrapolated to no smearing, with no zero-point, thermal or entropy terms and no spin–orbit coupling. They hold for this slab and coverage, and the slab's size wasn't varied for this case."], "reacting_bonds": {"site_and_mechanism": "the two bonds swap partners", "bonds_to_form": ["H162–Sn11", "Si161–Cl159"], "bonds_to_break": ["H162–Si161", "Sn11–Cl159"]}, "outcome": "One saddle was found on the path.", "values": [{"quantity": "barrier", "definition": "The energy of the saddle less that of the path's start.", "eV": {"r²SCAN+rVV10": 1.23, "CCSD(T) on a cluster": 1.49, "HSE06-D3(BJ)": 1.26, "rev-vdW-DF2": 1.18, "RPBE": 1.24, "ωB97M-V": 1.47}, "agreement": "The slab's 4 methods with dispersion span 0.29 eV, or 24% of r²SCAN+rVV10's value.", "zero_point_term_to_add_eV": {"r²SCAN+rVV10": -0.03}}, {"quantity": "saddle's energy from the gas", "definition": "The energy of the saddle less that of the reactants apart. It's negative where the saddle lies below the gas's level.", "eV": {"r²SCAN+rVV10": 1.05, "CCSD(T) on a cluster": 1.27, "HSE06-D3(BJ)": 1.03, "rev-vdW-DF2": 1.03, "RPBE": 1.58, "ωB97M-V": 1.23}, "agreement": "The slab's 4 methods with dispersion agree on the sign, and span 0.20 eV, or 19% of r²SCAN+rVV10's value. RPBE, without dispersion, has the same sign as r²SCAN+rVV10.", "zero_point_term_to_add_eV": {"r²SCAN+rVV10": 0.03}}, {"quantity": "reverse barrier", "definition": "The energy of the saddle less that of the path's end.", "eV": {"r²SCAN+rVV10": 1.22, "CCSD(T) on a cluster": 1.62, "HSE06-D3(BJ)": 1.26, "rev-vdW-DF2": 1.1, "RPBE": 0.89, "ωB97M-V": 1.61}, "agreement": "The slab's 4 methods with dispersion span 0.51 eV, or 42% of r²SCAN+rVV10's value.", "zero_point_term_to_add_eV": {"r²SCAN+rVV10": -0.02}}, {"quantity": "largest rise", "definition": "Each method's own largest rise from one state to a later one, between the reactants and the products, among the states that it calculated. In r²SCAN+rVV10 it's from the path's start to the saddle.", "eV": {"r²SCAN+rVV10": 1.23, "CCSD(T) on a cluster": 1.49, "HSE06-D3(BJ)": 1.26, "rev-vdW-DF2": 1.18, "RPBE": 1.58, "ωB97M-V": 1.47}, "agreement": "The slab's 4 methods with dispersion span 0.29 eV, or 24% of r²SCAN+rVV10's value.", "zero_point_term_to_add_eV": {"r²SCAN+rVV10": -0.03}}, {"quantity": "adsorption energy", "definition": "The energy of the path's start less that of the reactants apart. It's negative where the gas binds, before it reacts. Only places near the reacting sites were searched.", "eV": {"r²SCAN+rVV10": -0.18, "CCSD(T) on a cluster": -0.23, "HSE06-D3(BJ)": -0.23, "rev-vdW-DF2": -0.15, "RPBE": 0.34, "ωB97M-V": -0.25}, "agreement": "The slab's 4 methods with dispersion agree on the sign, and span 0.10 eV, or 56% of r²SCAN+rVV10's value. RPBE, without dispersion, has the opposite sign to r²SCAN+rVV10.", "zero_point_term_to_add_eV": {"r²SCAN+rVV10": 0.05}}, {"quantity": "reaction energy", "definition": "The energy of the products apart less that of the reactants apart. It's negative where the step releases energy. The surface after was relaxed from this path's end, and may not be in its lowest form.", "eV": {"r²SCAN+rVV10": -0.06, "CCSD(T) on a cluster": -0.12, "HSE06-D3(BJ)": -0.05, "rev-vdW-DF2": -0.03, "RPBE": -0.15, "ωB97M-V": -0.14}, "agreement": "The slab's 4 methods with dispersion agree on the sign, and span 0.11 eV. RPBE, without dispersion, has the same sign as r²SCAN+rVV10.", "zero_point_term_to_add_eV": {"r²SCAN+rVV10": 0.01}}, {"quantity": "reaction energy before anything leaves", "definition": "The energy of the path's end less that of the reactants apart.", "eV": {"r²SCAN+rVV10": -0.17, "CCSD(T) on a cluster": -0.35, "HSE06-D3(BJ)": -0.23, "rev-vdW-DF2": -0.08, "RPBE": 0.69, "ωB97M-V": -0.38}, "agreement": "The slab's 4 methods with dispersion agree on the sign, and span 0.30 eV, or 176% of r²SCAN+rVV10's value. RPBE, without dispersion, has the opposite sign to r²SCAN+rVV10.", "zero_point_term_to_add_eV": {"r²SCAN+rVV10": 0.05}}, {"quantity": "desorption energy of what leaves", "definition": "The energy of the products apart less that of the path's end. It includes the surface's relaxation afterwards, and no barrier to it was searched for.", "eV": {"r²SCAN+rVV10": 0.1, "CCSD(T) on a cluster": 0.23, "HSE06-D3(BJ)": 0.18, "rev-vdW-DF2": 0.04, "RPBE": -0.84, "ωB97M-V": 0.24}, "agreement": "The slab's 4 methods with dispersion agree on the sign, and span 0.20 eV. RPBE, without dispersion, has the opposite sign to r²SCAN+rVV10.", "zero_point_term_to_add_eV": {"r²SCAN+rVV10": -0.04}}], "rate_constants": {"about": "log₁₀ of rates in s⁻¹ over one saddle at one site, by harmonic transition-state theory. Each takes its method's energies, and r²SCAN+rVV10's quantum vibrations of the atoms that the zero-point terms cover, with those under 50 cm⁻¹ raised to that. The spread is that of the methods with dispersion. It isn't the whole error, since tunnelling, other paths, anharmonic motion and the other atoms' entropy are left out. None is given where a barrier is too low for the theory, or from a molecule that the method binds by under 3kT. They haven't been checked against measurements, and aren't rates of growth or etching.", "tables": [{"of": "From the gas over the saddle. It's for a free site and an ideal gas at 1 Torr, and holds while adsorbed molecules mostly desorb again. None is given where they would mostly fill the site.", "rates": [{"celsius": 300, "log10_per_second": {"r²SCAN+rVV10": -7.0, "CCSD(T) on a cluster": -8.9, "HSE06-D3(BJ)": -6.8, "rev-vdW-DF2": -6.8, "RPBE": -11.7, "ωB97M-V": -8.6}, "spread_in_decades": 2.1}, {"celsius": 400, "log10_per_second": {"r²SCAN+rVV10": -5.6, "CCSD(T) on a cluster": -7.2, "HSE06-D3(BJ)": -5.4, "rev-vdW-DF2": -5.4, "RPBE": -9.5, "ωB97M-V": -6.9}, "spread_in_decades": 1.8}, {"celsius": 500, "log10_per_second": {"r²SCAN+rVV10": -4.5, "CCSD(T) on a cluster": -5.9, "HSE06-D3(BJ)": -4.3, "rev-vdW-DF2": -4.3, "RPBE": -7.9, "ωB97M-V": -5.6}, "spread_in_decades": 1.6}]}, {"of": "From the path's start over the saddle. The molecule can desorb instead, so this doesn't rank gases by how readily they react.", "rates": [{"celsius": 300, "log10_per_second": {"r²SCAN+rVV10": null, "CCSD(T) on a cluster": -1.0, "HSE06-D3(BJ)": 1.1, "rev-vdW-DF2": null, "RPBE": null, "ωB97M-V": -0.8}}, {"celsius": 400, "log10_per_second": {"r²SCAN+rVV10": null, "CCSD(T) on a cluster": null, "HSE06-D3(BJ)": 2.7, "rev-vdW-DF2": null, "RPBE": null, "ωB97M-V": 1.1}}]}, {"of": "Backwards from the path's end over the saddle. The molecule can desorb instead, so this doesn't rank gases by how readily they react.", "rates": [{"celsius": 300, "log10_per_second": {"r²SCAN+rVV10": null, "CCSD(T) on a cluster": -1.5, "HSE06-D3(BJ)": null, "rev-vdW-DF2": null, "RPBE": null, "ωB97M-V": -1.4}}, {"celsius": 400, "log10_per_second": {"r²SCAN+rVV10": null, "CCSD(T) on a cluster": 0.6, "HSE06-D3(BJ)": null, "rev-vdW-DF2": null, "RPBE": null, "ωB97M-V": 0.6}}, {"celsius": 500, "log10_per_second": {"r²SCAN+rVV10": null, "CCSD(T) on a cluster": null, "HSE06-D3(BJ)": null, "rev-vdW-DF2": null, "RPBE": null, "ωB97M-V": 2.2}}]}]}, "states": {"about": "All of these are r²SCAN+rVV10's, unless a key names another method. An atom's number is its place in the cell, and a bonded neighbour is any atom within about 1.3 times the sum of the covalent radii, which at a saddle can be a mere contact. Energies count from the surface before the step, with any arriving gas far away. An imaginary wavenumber is from DFT's curvature along a direction that the optimiser's model gave, so its size is a lower limit. Stiff vibrations are the harmonic ones above 1300 cm⁻¹, of the atoms around the reacting bonds alone. Bader's charges are left out where their basins were doubtful, and on a slab with covalent bonds between like atoms, where their signs can mislead. Löwdin's are on another scale, and are too positive by the electrons that their orbitals miss, as their mean shows. A slab's gap and edges are those of the whole thin slab at its k-points, surface states and underside included, so they aren't the material's own. Those points omit Γ, so they can overstate even the slab's gap, and serve only to compare states. Where a molecule has no bound empty level, its LUMO is a state of its box. The dipole is the whole cell's, and is positive where its positive end is on top.", "in_order": [{"state": "the surface before the step", "is": "a minimum", "lengths_Å": {"Sn11–Cl159": 2.33}, "bonded_neighbours_Å": {"Sn11": "Cl159 2.33, Ge23 2.62, Ge27 2.62, Ge12 2.69", "Cl159": "Sn11 2.33"}, "loewdin_charges_e": {"Sn11": 0.58, "Cl159": -0.26, "mean of all atoms": 0.03}, "gap_eV": {"r²SCAN+rVV10": 1.75, "HSE06-D3(BJ)": 2.15}, "band_edges_from_the_vacuum_eV": {"r²SCAN+rVV10": {"highest_filled": -6.61, "lowest_empty": -4.86}, "HSE06-D3(BJ)": {"highest_filled": -6.87, "lowest_empty": -4.72}}, "dipole_e_Å": -2.07}, {"state": "the arriving gas", "is": "a molecule of SiH₄", "lengths_Å": {"H162–Si161": 1.48}, "stiff_vibrations_per_cm": [2237, 2242, 2243, 2244], "bonded_neighbours_Å": {"Si161": "H164 1.48, H163 1.48, H162 1.48, H165 1.48", "H162": "Si161 1.48"}, "loewdin_charges_e": {"Si161": 0.56, "H162": -0.08, "mean of all atoms": 0.05}, "homo_lumo_gap_eV": {"r²SCAN+rVV10": 8.81, "HSE06-D3(BJ)": 9.0}}, {"state": "the path's start", "is": "a minimum", "energy_eV": -0.18, "lengths_Å": {"H162–Sn11": 3.14, "Si161–Cl159": 3.51, "H162–Si161": 1.49, "Sn11–Cl159": 2.33}, "stiff_vibrations_per_cm": [2186, 2236, 2242, 2247], "bonded_neighbours_Å": {"Sn11": "Cl159 2.33, Ge27 2.62, Ge23 2.62, Ge12 2.71", "Cl159": "Sn11 2.33", "Si161": "H165 1.48, H163 1.48, H164 1.48, H162 1.49", "H162": "Si161 1.49"}, "loewdin_charges_e": {"Sn11": 0.58, "Cl159": -0.26, "Si161": 0.55, "H162": -0.14, "mean of all atoms": 0.03}, "gap_eV": {"r²SCAN+rVV10": 1.74, "HSE06-D3(BJ)": 2.14}, "dipole_e_Å": -2.0}, {"state": "the saddle", "is": "a saddle", "energy_eV": 1.05, "lengths_Å": {"H162–Sn11": 1.9, "Si161–Cl159": 2.39, "H162–Si161": 1.71, "Sn11–Cl159": 2.59}, "angles_deg": {"Si161–H162–Sn11": 130, "Cl159–Sn11–H162": 68, "H162–Si161–Cl159": 76, "Sn11–Cl159–Si161": 82}, "imaginary_wavenumber_per_cm": 332, "stiff_vibrations_per_cm": [1473, 2156, 2204, 2260], "bonded_neighbours_Å": {"Sn11": "H162 1.90, Cl159 2.59, Ge23 2.62, Ge27 2.65, Ge12 2.70", "Cl159": "Si161 2.39, Sn11 2.59", "Si161": "H165 1.48, H163 1.48, H164 1.49, H162 1.71, Cl159 2.39", "H162": "Si161 1.71, Sn11 1.90"}, "loewdin_charges_e": {"Sn11": 0.56, "Cl159": -0.27, "Si161": 0.7, "H162": -0.14, "mean of all atoms": 0.03}, "gap_eV": {"r²SCAN+rVV10": 1.68, "HSE06-D3(BJ)": 2.08}, "dipole_e_Å": -1.83}, {"state": "the path's end", "is": "a minimum", "energy_eV": -0.17, "lengths_Å": {"H162–Sn11": 1.71, "Si161–Cl159": 2.08, "H162–Si161": 3.18, "Sn11–Cl159": 3.5}, "stiff_vibrations_per_cm": [1912, 2256, 2271, 2284], "bonded_neighbours_Å": {"Sn11": "H162 1.71, Ge23 2.61, Ge27 2.61, Ge12 2.66", "Cl159": "Si161 2.08", "Si161": "H163 1.47, H165 1.48, H164 1.48, Cl159 2.08", "H162": "Sn11 1.71"}, "loewdin_charges_e": {"Sn11": 0.4, "Cl159": -0.26, "Si161": 0.76, "H162": -0.05, "mean of all atoms": 0.03}, "gap_eV": {"r²SCAN+rVV10": 1.75, "HSE06-D3(BJ)": 2.15}, "dipole_e_Å": -1.65}, {"state": "the surface after the step", "is": "a minimum", "lengths_Å": {"H162–Sn11": 1.7}, "stiff_vibrations_per_cm": [1917], "bonded_neighbours_Å": {"Sn11": "H162 1.70, Ge27 2.61, Ge23 2.62, Ge12 2.68", "H162": "Sn11 1.70"}, "loewdin_charges_e": {"Sn11": 0.39, "H162": -0.02, "mean of all atoms": 0.03}, "gap_eV": {"r²SCAN+rVV10": 1.75, "HSE06-D3(BJ)": 2.15}, "band_edges_from_the_vacuum_eV": {"r²SCAN+rVV10": {"highest_filled": -6.52, "lowest_empty": -4.77}, "HSE06-D3(BJ)": {"highest_filled": -6.78, "lowest_empty": -4.62}}, "dipole_e_Å": -1.93}, {"state": "the leaving gas", "is": "a molecule of SiH₃Cl", "lengths_Å": {"Si161–Cl159": 2.05}, "stiff_vibrations_per_cm": [2245, 2256, 2257], "bonded_neighbours_Å": {"Cl159": "Si161 2.05", "Si161": "H165 1.48, H163 1.48, H164 1.48, Cl159 2.05"}, "loewdin_charges_e": {"Cl159": -0.26, "Si161": 0.8, "mean of all atoms": 0.06}, "homo_lumo_gap_eV": {"r²SCAN+rVV10": 7.31, "HSE06-D3(BJ)": 7.87}}]}, "structures": {"about": "Positions in Å of the reacting groups and the atoms that hold them, with the vacuum along +z. The slab is periodic in its plane, so two bonded atoms may be printed a cell apart. The minima and saddles are r²SCAN+rVV10's.", "the path's start": "Sn11 8.71 8.01 15.57; Ge12 11.42 8.02 15.40; Ge23 8.07 5.94 14.10; Ge27 8.07 10.06 14.07; Cl159 7.60 8.15 17.61; Si161 10.24 6.55 19.27; H162 10.13 6.33 17.81; H163 9.09 5.90 19.93; H164 11.51 5.97 19.75; H165 10.22 8.01 19.54", "the saddle": "Sn11 8.73 7.93 15.62; Ge12 11.41 8.03 15.37; Ge23 8.05 5.93 14.07; Ge27 8.08 10.01 14.12; Cl159 6.91 8.58 17.35; Si161 8.49 7.64 18.87; H162 9.06 7.16 17.33; H163 7.38 7.76 19.84; H164 9.11 6.33 19.23; H165 9.43 8.77 19.00", "the path's end": "Sn11 8.75 7.97 15.62; Ge12 11.40 7.99 15.37; Ge23 8.08 5.97 14.08; Ge27 8.10 10.03 14.15; Cl159 6.03 9.80 16.84; Si161 6.08 9.43 18.88; H162 8.32 7.85 17.27; H163 4.80 9.90 19.45; H164 6.27 7.98 19.06; H165 7.23 10.18 19.42"}, "run_times": ["relaxations with the learned potential PET-MAD and D3(BJ) (160 atoms): 30 s on 8 vCPUs (AMD EPYC).", "search for the step's paths with the learned potential PET-MAD and D3(BJ) (165 atoms): 1,837 s on 16 vCPUs (Intel Xeon).", "r²SCAN+rVV10 relaxation in our DFT code, with the learned potential PET-MAD choosing the steps, 3 runs (160 to 165 atoms): 192 to 459 s each on 16 vCPUs (AMD EPYC, Intel Xeon).", "r²SCAN+rVV10 single point in our DFT code, with a search for lower electronic states, 5 runs (160 to 165 atoms): 268 to 410 s each on 16 vCPUs (AMD EPYC, Intel Xeon 6975P-C).", "r²SCAN+rVV10 relaxation of a molecule in our DFT code, with the learned potential PET-MAD choosing the steps, 2 runs (5 atoms): 19 to 50 s each on 8 vCPUs (AMD EPYC, Intel Xeon).", "r²SCAN+rVV10 single point of a molecule in our DFT code, with a search for lower electronic states, 2 runs (5 atoms): 20 to 34 s each on 8 vCPUs (AMD EPYC, Intel Xeon).", "r²SCAN+rVV10 search for saddles and their ends in our DFT code, with the learned potential PET-MAD choosing the steps (165 atoms): 2,057 s on 16 vCPUs (Intel Xeon).", "a run of our DFT code that needed more memory (165 atoms): 480 s on 16 vCPUs (Intel Xeon).", "r²SCAN+rVV10 single point in our DFT code, with a search for lower electronic states (165 atoms): 181 s on 32 vCPUs (Intel Xeon).", "rev-vdW-DF2 single point of a molecule in our DFT code, with a search for lower electronic states, 2 runs (5 atoms): 10 to 32 s each on 8 vCPUs (AMD EPYC, Intel Xeon).", "RPBE single point of a molecule in our DFT code, with a search for lower electronic states, 2 runs (5 atoms): 6 to 20 s each on 8 vCPUs (AMD EPYC, Intel Xeon).", "HSE06-D3(BJ) single point of a molecule in our DFT code, with a search for lower electronic states, 2 runs (5 atoms): 15 to 53 s each on 8 vCPUs (AMD EPYC, Intel Xeon).", "ωB97M-V single point of a molecule in our DFT code, with a search for lower electronic states, 2 runs (5 atoms): 37 to 154 s each on 8 vCPUs (AMD EPYC, Intel Xeon).", "rev-vdW-DF2 single point in our DFT code, with a search for lower electronic states (160 atoms): 291 s on 16 vCPUs (Intel Xeon 6975P-C).", "RPBE single point in our DFT code, with a search for lower electronic states (160 atoms): 544 s on 16 vCPUs (Intel Xeon).", "HSE06-D3(BJ) single point in our DFT code, with a search for lower electronic states (160 atoms): 42 s on one H100.", "ωB97M-V single point in our DFT code, with a search for lower electronic states (160 atoms): 130 s on one H100.", "rev-vdW-DF2 single points on 4 structures in our DFT code, with a search for lower electronic states (165 atoms): 1,796 s on 16 vCPUs (Intel Xeon).", "RPBE single points on 4 structures in our DFT code, with a search for lower electronic states (165 atoms): 1,524 s on 16 vCPUs (Intel Xeon).", "HSE06-D3(BJ) single points on 4 structures in our DFT code, with a search for lower electronic states (165 atoms): 203 s on one H100.", "ωB97M-V single points on 4 structures in our DFT code, with a search for lower electronic states (165 atoms): 578 s on one H100.", "r²SCAN+rVV10 force constants by finite differences in our DFT code, 5 runs (160 to 165 atoms): 938 to 5,066 s each on 16 vCPUs (AMD EPYC, Intel Xeon).", "r²SCAN+rVV10 force constants by finite differences in our DFT code, 2 runs (5 atoms): 48 to 246 s each on 8 vCPUs (AMD EPYC, Intel Xeon).", "single points of a molecule or a capped cluster in HSE06-D3(BJ), ωB97M-V, r²SCAN+rVV10, in a triple-zeta basis, in our DFT code, 7 runs (5 to 19 atoms): 3 to 36 s each on 8 vCPUs (AMD EPYC).", "CCSD(T) of a molecule or a capped cluster in a triple-zeta basis, with MP2 in a quadruple-zeta one, in our DFT code, 5 runs (14 to 19 atoms): 101 to 272 s each on 16 vCPUs (AMD EPYC, Intel Xeon).", "CCSD(T) of a molecule or a capped cluster in a triple-zeta basis, with MP2 in a quadruple-zeta one, in our DFT code, 2 runs (5 atoms): 4 to 9 s each on 8 vCPUs (AMD EPYC)."]}